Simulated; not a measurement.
{"formula": "BaLaCoTaO6", "space_group": "Cm", "property": "orbital make-up of the electronic states", "method": {"name": "r²SCAN+U (U = 2.3 eV on Co), with Löwdin's projections of the states", "program": "our DFT code", "known_error": "In our tests on eleven compounds of Cr to Ni, VASP's U, which acts on other orbitals than our DFT code's, gave the d states 1 to 9 points more of the valence edge, in one made the lowest empty state another band's, and moved the d states' centre up by up to 0.4 eV and the anion's p down by up to 0.6 in the five where those were compared, while another choice of orbitals often changes a share by 10 to 60% of itself."}, "notes": ["Our DFT code projects the states on free atoms' orbitals, made orthogonal by Löwdin's method, and our own script averages over energy, so counts and shares are approximate.", "A shell's centre is the mean energy of the middle 80% of its filled states, over all its element's atoms, and its marks are the means around their 10% and 90% points. Its count includes its share of the bonds, so a formally empty shell has one too.", "What a shell has below the lowest energy that is counted, as in the 2s bands of N, O and F, is left out, so its count can be short.", "Energies are from the valence-band top, and states are counted down to −12 eV, or −17 for Ba 5p. A shell may have gaps between its marks, so its centre is a mean and needn't be a level. Weight in a distant band can pull a mark far out, and the centre too.", "The U lowers the filled states of the shell that it acts on and raises the empty ones, so these figures depend on its size.", "The shares of the highest filled and the lowest empty state are means over any states that are degenerate with them. Those within 0.3 eV can differ, since a flatter band nearby can outweigh that state.", "The rest of the states lies in shells that aren't named, such as most elements' outer s, or in no orbital, as between the atoms. Most metals' empty p shells aren't projected on, so their neighbours' counts and shares take in part of that weight.", "The empty d shell of Ba is projected on for the shares, and not for the counts.", "The d shells of Ba and La are wide enough to take in part of the neighbours' states, so their weight in the filled states can be too high.", "The f shell of La is empty in the free atom, so its count is mixed in from other states, and its weight in the filled states depends much on the projection.", "r²SCAN puts the empty f levels of La too low, so their share of the lowest empty states can be too high.", "These states are calculated without spin–orbit coupling, which would split Ba 5p and Ta 5d.", "The remaining notes are on the crystal's structure and ground state.", "In our tests on oxides, the gap in r²SCAN with a U missed measured ones by 0.5 eV on average, and was about as often too wide as too narrow.", "r²SCAN+U can choose the wrong magnetic order, or give one to a crystal that really has none."], "caution": "The crystal's structure or ground state is in some doubt; see the notes after the results.", "structure": {"cell": {"a": 9.898, "b": 5.73, "c": 5.745, "beta": 125.54}, "sites": [["Ba", "2a", 0, 0, 0], ["La", "2a", 0.497, 0, 0.513], ["Co", "2a", 0.7491, 0, 0.2506], ["Ta", "2a", 0.2483, 0, 0.7487], ["O", "2a", 0.0082, 0, 0.4622], ["O", "2a", 0.4906, 0, 0.083], ["O", "4b", 0.214, 0.2571, 0.9405], ["O", "4b", 0.2894, 0.2292, 0.5338]], "relaxed_in": "r²SCAN+U (U = 2.3 eV on Co)", "starting_structure": "a calculated one from the Alexandria database"}, "values": {"filled_shells": {"Ba 5p": {"electrons_per_atom": 5.9, "centre_eV": -10.75, "lower_mark_eV": -11.0, "upper_mark_eV": -8.7}, "La 5d": {"electrons_per_atom": 1.1, "centre_eV": -3.25, "lower_mark_eV": -5.1, "upper_mark_eV": -1.5}, "La 4f": {"electrons_per_atom": 0.2, "centre_eV": -2.34, "lower_mark_eV": -4.3, "upper_mark_eV": -1.1}, "Co 3d": {"electrons_per_atom": 7.2, "centre_eV": -2.52, "lower_mark_eV": -5.2, "upper_mark_eV": -0.2}, "Ta 5d": {"electrons_per_atom": 2.4, "centre_eV": -4.13, "lower_mark_eV": -5.4, "upper_mark_eV": -2.5}, "O 2p": {"electrons_per_atom": 5.0, "centre_eV": -2.72, "lower_mark_eV": -4.9, "upper_mark_eV": -1.0}}, "shares_within_0.3_eV_of_the_valence_band_top_percent": {"Co 3d": 65, "O 2p": 32, "Ta 5d": 1, "La 5d": 1, "Ba 5d": 1, "the rest": 1}, "shares_within_0.3_eV_of_the_conduction_band_bottom_percent": {"Co 3d": 71, "Ta 5d": 13, "O 2p": 5, "La 4f": 4, "La 5d": 3, "Ba 5d": 1, "the rest": 2}, "shares_of_the_highest_filled_state_percent": {"Co 3d": 64, "O 2p": 35, "the rest": 1}, "shares_of_the_lowest_empty_state_percent": {"Co 3d": 67, "Ta 5d": 17, "O 2p": 4, "La 5d": 4, "La 4f": 3, "Ba 5d": 2, "the rest": 2}}, "ground_state": {"method": "r²SCAN+U", "program": "our DFT code", "energy_above_hull_meV_per_atom": 30, "magnetic_order": "antiferromagnetic"}, "notes_on_the_results": {"notes": ["The highest energy at which Ba 5p holds most of the states is −10.39 eV, and the next band begins 4.55 eV above that.", "The remaining notes are on the crystal's structure and ground state.", "The electrons with a U may settle in several states, and this is the lowest that a search found in this cell."]}, "run_times": {"this_property": ["Our DFT code, r²SCAN+U single point with density of states, 2 runs (20 atoms, 75 k-points, 864-point k-mesh for the density of states, spin-polarised): 2.9 to 4.0 min each on 16 vCPUs.", "Of these, the runs added for the analysis of the shells (methods run: r²SCAN+U) used 46 vCPU-minutes.", "Of these, the runs added for the analysis of the band edges (methods run: r²SCAN+U) used 65 vCPU-minutes.", "A calculation may also rest on runs that weren't added for it."]}}